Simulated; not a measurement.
{"formula": "MgNb2O4", "space_group": "Pbcm", "property": "surface energy and band edges", "of": {"face": "(0 1 1)", "termination": "half a plane of Nb, with 2 O at 0.66 Å, MgNb at 1.31 Å, 2 O at 1.96 Å and Nb at 2.59 Å beneath it as cut"}, "method": {"name": "r²SCAN on a slab, with HSE06 for the band edges that are marked so", "program": "dft", "known_error": "In our tests on ten faces, ionisation energies were on average 0.4 eV off in HSE06 and 0.8 in r²SCAN, and up to 1.1 and 1.7 too low (MgO), and seven faces' affinities 0.3 and 0.4 eV off on average, and up to 0.9 and 1.2; the surface energy is untested."}, "notes": ["The band edges given are the crystal's own.", "The surface stress is rough: in our test on one face of a metal, it went from 0.8 to 1.9 N/m with the mesh and the thickness.", "The cut leaves half of one plane on each side, and a face that ends in a whole plane can have very different values.", "The slab is bare and stoichiometric. A learned potential (PET-OMat) chose its cut and starting positions, from which r²SCAN relaxed it, with its middle held. A reconstruction may have been missed.", "The remaining notes are on the crystal's structure and ground state.", "The crystal lies 37 meV per atom above another structure of this formula, one from our own calculations in space group Pnnm.", "The gap in r²SCAN is typically 20 to 30% too narrow, by our tests."], "caution": "Some of these results are doubtful; see the notes after them.", "structure": {"cell": {"a": 4.997, "b": 11.007, "c": 5.773}, "sites": [["Mg", "4d", 0.1876, 0.0034, 0.25], ["Nb", "4c", 0.344, 0.25, 0], ["Nb", "4d", 0.1603, 0.7443, 0.25], ["O", "4d", 0.477, 0.866, 0.25], ["O", "4d", 0.4948, 0.1298, 0.25], ["O", "8e", 0.0082, 0.1267, 0.5032]], "relaxed_in": "r²SCAN", "starting_structure": "a guess, made by putting other elements into another crystal's structure, and relaxing or resizing it with learned potentials", "slab": {"atoms": 84, "thickness_A": 15.3, "surface_cell": {"a": 5.0, "b": 12.43, "gamma": 90.0}}}, "values": {"surface_energy_J_per_m2": 2.17, "ionisation_energy_eV": 3.81, "electron_affinity_eV": 2.32, "ionisation_energy_hse06_eV": 4.05, "electron_affinity_hse06_eV": 2.03, "work_function_eV": 3.42, "gap_at_face_eV": 0.0, "tensile_surface_stress_averaged_over_directions_N_per_m": 1.7, "outer_atoms_move_out_from_slab_middle_A": {"Nb": -0.01}}, "ground_state": {"method": "r²SCAN", "program": "dft", "energy_above_hull_meV_per_atom": 37, "magnetic_order": "none"}, "notes_on_the_results": {"notes": ["The face has states of its own at the Fermi level. Moments or a larger reconstruction could open a gap and lower the energy.", "HSE06 was run on a mesh that is coarse for a slab with no gap, so its band edges are less sure.", "The surface stress isn't converged with thickness: a thinner slab gives 1.3 N/m.", "The cut breaks 16.1 Nb–O (2.10 to 2.18 Å), 12.9 Nb–Nb (2.87 to 2.90 Å) and 6.4 Mg–O (2.19 to 2.24 Å) bonds per nm², for the two new faces together.", "Another cut of this face gives 2.23 J/m², as the mean of its two sides.", "Another cut of this face gives 2.05 J/m²."]}, "run_times": {"this_property": ["The learned potential PET-OMat, first guess at the structure, which DFT may not use (28 atoms): 8 s on 4 vCPUs (Intel Xeon).", "The learned potential PET-OMat, screening and relaxations of candidate slabs, 4 runs: from 2.0 min (at most 128 atoms, 1 face) to 11 min (at most 128 atoms, 12 faces) on 16 vCPUs (AMD EPYC), summing to 22 min.", "r²SCAN relaxation in a fixed cell, 18 runs (cell with vacuum): from 9 s (28 atoms, 12 k-points, 6 steps) to 3.0 min (84 atoms, 24 k-points, 6 steps) on 16 vCPUs, summing to 21 min.", "r²SCAN single point, 28 runs: from 7 s (28 atoms, 120 k-points) to 3.7 min (140 atoms, 50 k-points, cell with vacuum) on 16 vCPUs, summing to 31 min.", "r²SCAN single point, 2 runs (28 atoms): 13 s (12 k-points, cell with vacuum) and 14 s (50 k-points) on 4 vCPUs (AMD EPYC).", "r²SCAN single point with band energies, 6 runs (cell with vacuum): from 38 s (56 atoms, 30 k-points, bands at 28 k-points) to 8.4 min (140 atoms, 50 k-points, bands at 18 k-points) on 16 vCPUs, summing to 20 min.", "r²SCAN single point with band energies, 2 runs (28 atoms, bands at 1 k-point): 12 s (30 k-points) and 17 s (64 k-points) on 4 vCPUs (AMD EPYC).", "HSE06 single point with band energies (28 atoms, 64 k-points, bands at 2 k-points): 67 s on 16 vCPUs (AMD EPYC).", "HSE06 single point, 7 runs (cell with vacuum): from 30 s (28 atoms, 12 k-points) to 6.8 min (84 atoms, 8 k-points) on 16 vCPUs (AMD EPYC), summing to 26 min.", "Together these used 33 vCPU-hours.", "These runs were for 7 cuts of its faces together."]}}